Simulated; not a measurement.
{"formula": "AgSnGeTe3", "space_group": "P2_1/m", "property": "band gap", "method": {"name": "HSE06, without phonons or spin–orbit coupling, but for the values that name the coupling", "program": "dft", "known_error": "In our tests HSE06 closed several narrow gaps, of up to 0.3 eV, and an optical one of 0.75 eV. A zero can also be false where the real crystal has a lower symmetry."}, "notes": ["The calculation keeps the crystal's symmetry, so it could miss a gap that needs orbitals or charges to order, or atoms to pair."], "structure": {"cell": {"a": 8.572, "b": 4.016, "c": 10.03, "beta": 103.44}, "sites": [["Ag", "2e", 0.0765, 0.25, 0.0915], ["Sn", "2e", 0.209, 0.25, 0.772], ["Ge", "2e", 0.6731, 0.25, 0.6027], ["Te", "2e", 0.0972, 0.25, 0.3718], ["Te", "2e", 0.5562, 0.25, 0.327], ["Te", "2e", 0.7245, 0.25, -0.0049]], "relaxed_in": "r²SCAN+rVV10", "starting_structure": "a calculated one from the Alexandria database"}, "values": {"band_gap_eV": 0.0, "band_gap_with_spin_orbit_eV": 0.0}, "ground_state": {"method": "r²SCAN+rVV10", "program": "dft", "energy_above_hull_meV_per_atom": 93, "band_gap_eV": 0.0, "band_gap_with_spin_orbit_eV": 0.0, "magnetic_order": "none"}, "notes_on_the_results": {"notes": ["When HSE06 is made self-consistent with spin–orbit coupling, there is still no gap."]}, "run_times": {"this_property": ["HSE06 single point with band energies (12 atoms, 48 k-points, bands at 9 k-points): 39 s on 16 vCPUs (AMD EPYC).", "HSE06 single point (12 atoms, 48 k-points): 15 s on 16 vCPUs (AMD EPYC).", "r²SCAN+SOC single point with band energies (12 atoms, 80 k-points, with a search for the band edges over many further k-points): 32 s on 16 vCPUs (Intel Xeon).", "HSE06+SOC single point with band energies (12 atoms, 48 k-points, bands at 2 k-points): 9.7 min on 16 vCPUs (Intel Xeon).", "r²SCAN single point (12 atoms, 30 k-points): 11 s on 4 vCPUs (Intel Xeon).", "r²SCAN single point (12 atoms, 252 k-points): 12 s on 16 vCPUs (AMD EPYC).", "r²SCAN single point with band energies (12 atoms, 140 k-points, bands at 210 k-points): 16 s on 16 vCPUs (AMD EPYC).", "Together these used 3.1 vCPU-hours."]}}